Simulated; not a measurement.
{"formula": "Cs2Mg2Po3", "space_group": "C2/m", "property": "relaxed structure and formation energy", "method": {"name": "r²SCAN+rVV10", "program": "our DFT code", "known_error": "On compounds with a large volume per atom in our tests, it missed measured formation enthalpies by 0.06 eV per atom and volumes by 1.7% on average."}, "notes": ["A learned potential took the relaxation's first steps, and DFT finished it. No distortion of lower symmetry was looked for, except any that an order of spins or orbitals brings, so the crystal may be unstable against one.", "The values with spin–orbit coupling rest on a further run, with no atom moved. All the others leave it out. In our tests on six compounds, our DFT code and VASP differed by 0.01 eV per atom on average in the coupling's effect on the formation energy.", "The hull is built from a list of measured and predicted phases of these elements, in the same method. Most of those were relaxed by a learned potential and then loosely by DFT, which in a few left the potential's cell as it was.", "Without spin–orbit coupling, which lowers free atoms of Tl, Pb, Bi and Po, the cohesive energy is too high.", "The density takes Po's mass number as 209.", "A label such as Po1 counts that element's sites, in the structure's order.", "Our list of phases has no other structure of this formula, so none was compared.", "Nearly all the compounds of Po from which the hull is built are copies of like elements' compounds, so a missing competing phase is likelier than usual.", "Polonium has no stable isotope, so this crystal is radioactive.", "Without spin–orbit coupling, the gap in r²SCAN+rVV10 of a compound of Pb, Bi or Po can be far wider than the real one, as it is in PbTe and Bi₂Te₃.", "With spin–orbit coupling a gap in r²SCAN+rVV10 is usually too narrow, so it needn't be nearer the real one than the gap without."], "structure": {"cell": {"a": 15.635, "b": 4.768, "c": 9.59, "beta": 123.39}, "sites": [["Cs", "4i", 0.4345, 0, 0.6515], ["Mg", "4i", 0.1965, 0, 0.0666], ["Po", "2a", 0, 0, 0], ["Po", "4i", 0.1851, 0, 0.7503]], "relaxed_in": "r²SCAN+rVV10", "before_relaxation": {"source": "a guess, made by putting other elements into another crystal's structure, with its cell estimated from like compounds, by learned potentials and a fit to DFT's volumes", "space_group": "C2/m", "cell": {"a": 15.792, "b": 4.783, "c": 9.663, "beta": 123.37}, "sites": [["Cs", "4i", 0.433, 0, 0.6517], ["Mg", "4i", 0.1956, 0, 0.0677], ["Po", "2a", 0, 0, 0], ["Po", "4i", 0.1863, 0, 0.7561]]}}, "values": {"formation_energy_eV_per_atom": -0.993, "energy_above_hull_meV_per_atom": 45, "cohesive_energy_eV_per_atom": 2.78, "band_gap_eV": 1.33, "gap_is_direct": false, "least_direct_gap_eV": 1.4, "density_g_per_cm3": 5.24, "volume_Å3_per_atom": 42.64, "magnetic_order": "none", "formation_energy_with_spin_orbit_eV_per_atom": -0.905, "band_gap_with_spin_orbit_eV": 0.98, "least_direct_gap_with_spin_orbit_eV": 1.02, "dimensions_of_bonding": 3, "is_polar": false, "nearest_neighbours_Å": {"Mg–Po": 2.77, "Cs–Po": 3.76}, "neighbours": {"Cs": "7 Po at 3.76 to 4.49 Å, 1 Cs at 4.38 Å and 2 Mg at 4.51 Å", "Mg": "4 Po (1 at 2.77 and 3 at 2.94 Å) [tetrahedron, angles 106 to 113°]", "Po1": "2 Mg at 2.77 Å (180° apart) and 4 Cs at 3.76 Å", "Po2": "3 Mg at 2.94 Å and 5 Cs (2 at 4.01, 2 at 4.22 and 1 at 4.49 Å)"}, "shortest_distances_of_other_pairs_Å": {"Mg–Mg": 3.53}, "lowest_mixture_of_other_formulas": [{"formula": "Cs2Mg3Po4", "space_group": "Ibam", "share_of_atoms": 0.643, "formation_energy_eV_per_atom": -1.002, "structure_is_by_analogy": true}, {"formula": "Cs2MgPo2", "space_group": "Ibam", "share_of_atoms": 0.357, "formation_energy_eV_per_atom": -1.1, "structure_is_by_analogy": true}], "energy_above_that_mixture_meV_per_atom": 45}, "notes_on_the_results": {"notes": ["The formation energy is relative to bcc Cs, hcp Mg and simple cubic Po.", "The relaxed crystal is itself among the listed phases, one built by analogy with a form of Cs₂Mg₂Te₃.", "No moments survive from a start with parallel spins.", "The band gap is indirect, from the zone-boundary point k = (1, 0, −0.5) to Γ. The least direct gap lies at Γ. Here k is in the reciprocal axes of the conventional cell."]}, "run_times": {"relaxation_and_ground_state": ["The learned potential PET-MAD, first guess at the structure, which DFT may not use (7 atoms): 11 s on 4 vCPUs (AMD EPYC).", "Our DFT code, r²SCAN+rVV10 single point, 2 runs (7 atoms): 29 s (24 k-points) and 97 s (36 k-points, spin-polarised) on 4 vCPUs (Intel Xeon).", "Our DFT code, r²SCAN+rVV10 relaxation (7 atoms, 36 k-points, 18 steps): 5.7 min on 4 vCPUs (Intel Xeon).", "Our DFT code, r²SCAN+rVV10 relaxation (7 atoms, 135 k-points, 6 steps): 46 s on 16 vCPUs (Intel Xeon).", "Our DFT code, r²SCAN+rVV10 single point with band energies (7 atoms, 36 k-points, bands at 86 k-points): 12 s on 16 vCPUs (Intel Xeon).", "Our DFT code, r²SCAN+rVV10 single point with band energies, 2 runs (7 atoms, 36 k-points): 22 s (bands at 21 k-points) and 35 s (bands at 11 k-points) on 4 vCPUs (Intel Xeon).", "Our DFT code, r²SCAN+rVV10+SOC single point with band energies, 2 runs (7 atoms, 24 k-points): 36 s (bands at 11 k-points) and 4.6 min (with a search for the band edges over many further k-points) on 16 vCPUs (Intel Xeon).", "Together these used 2.2 vCPU-hours."]}}